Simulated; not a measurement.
{"formula": "K2NaIrF6", "space_group": "I4/m", "property": "band gap", "method": {"name": "HSE06, without phonons or spin–orbit coupling, but for the values that name the coupling", "program": "dft", "known_error": "We have no test on such crystals, and in our tests on nine compounds of Pd, Pt or Ir without moments, none an oxide, fluoride or chloride, HSE06 missed the measured gap by 0.3 eV on average, either way."}, "notes": ["If this gap lies between the filled and the empty d levels of Ir, excitations within that shell can absorb light far below it.", "The change that spin–orbit coupling makes to the gap is from HSE06 made self-consistent with it.", "Coordinates of k are in the reciprocal axes of the conventional cell."], "structure": {"cell": {"a": 5.887, "c": 8.456}, "sites": [["K", "4d", 0, 0.5, 0.25], ["Na", "2a", 0, 0, 0], ["Ir", "2b", 0, 0, 0.5], ["F", "4e", 0, 0, 0.2619], ["F", "8h", 0.2222, 0.3012, 0]], "relaxed_in": "r²SCAN", "starting_structure": "a calculated one from the Open Quantum Materials Database"}, "values": {"band_gap_eV": 4.62, "gap_type": "direct", "valence_top_at": "zone-boundary point k = (0, 0, 1)", "conduction_bottom_at": "zone-boundary point k = (0, 0, 1)", "least_direct_gap_eV": 4.62, "band_gap_with_spin_orbit_eV": 4.32, "least_direct_gap_with_spin_orbit_eV": 4.32}, "ground_state": {"method": "r²SCAN", "program": "dft", "energy_above_hull_meV_per_atom": 0, "band_gap_eV": 2.97, "band_gap_with_spin_orbit_eV": 2.67, "magnetic_order": "none"}, "notes_on_the_results": {"notes": ["The valence bands are as high at the zone-boundary point k = (0.5, 0.5, 0.5), to within 0.01 eV."]}, "run_times": {"this_property": ["HSE06 single point with band energies, 2 runs (10 atoms): 10 s (3×3×3 k-mesh, bands at 2 k-points) and 14 s (4×4×4 k-mesh, bands at 1 k-point) on 16 vCPUs (Intel Xeon).", "HSE06+SOC single point with band energies (10 atoms, 3×3×3 k-mesh, bands at 2 k-points): 17 s on 16 vCPUs (AMD EPYC).", "Together these used 11 vCPU-minutes."]}}